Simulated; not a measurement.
{"formula": "RbLiPuS3", "space_group": "P2_1/m", "property": "refractive index and optical absorption", "method": {"name": "r²SCAN+rVV10 by independent particles, moved to HSE06's gap, without excitons, local fields, phonons or spin–orbit coupling", "program": "dft", "known_error": "We have no test on magnets, and in our tests on 54 other crystals with direct gaps over 1.2 eV, it missed the refractive index measured below the gap by 3% on average."}, "notes": ["Spin–orbit coupling, which is left out, splits a partly filled f shell, and may change the gap and this spectrum markedly.", "The onsets share the error of HSE06's gap. We have no test on such magnets, and in our tests on four magnetic dioxides of actinides HSE06 missed the measured gap by 0.3 eV on average.", "Coordinates of k are in the reciprocal axes of the conventional cell.", "The remaining notes are on the crystal's structure and ground state.", "A partly filled 5f shell has several states in r²SCAN, and a calculation can end in one that is up to 0.1 eV per atom above the lowest, with another gap and another ranking of the magnetic orders.", "r²SCAN puts the filled 5f levels of plutonium too high and the empty ones too low, so the real gap may be much wider than r²SCAN's.", "r²SCAN+rVV10 can choose the wrong magnetic order, or give one to a crystal that really has none."], "caution": "Some of these results are doubtful; see the notes after them.", "values": {"refractive_index_at_long_wavelengths": 2.28, "electronic_permittivity": 5.2, "refractive_index_at_589_nm": 2.42, "refractive_index_at_589_nm_by_polarisation": {"at 21° from a": 2.12, "at 38° from c": 2.61, "along b": 2.53}, "birefringence_at_long_wavelengths": 0.349, "birefringence_at_589_nm": 0.49, "abbe_number": null, "onset_of_direct_absorption_at_1_per_μm_eV": 1.83, "onset_above_band_gap_eV": 0.09, "onset_of_direct_absorption_at_10_per_μm_eV": 2.63, "direct_absorption_at_589_nm_per_μm": 7.4, "efficiency_of_an_ideal_solar_cell_0.5_μm_thick_by_direct_absorption_percent": 24.9}, "structure": {"cell": {"a": 8.735, "b": 4.108, "c": 9.198, "beta": 107.5}, "sites": [["Rb", "2e", 0.2122, 0.25, 0.2578], ["Li", "2e", 0.0789, 0.25, 0.5952], ["Pu", "2e", 0.6802, 0.25, 0.1538], ["S", "2e", 0.1288, 0.25, 0.8674], ["S", "2e", 0.5288, 0.25, 0.8461], ["S", "2e", 0.7979, 0.25, 0.4497]], "relaxed_in": "r²SCAN+rVV10", "starting_structure": "a calculated one from the Alexandria database"}, "ground_state": {"method": "r²SCAN+rVV10", "program": "dft", "energy_above_hull_meV_per_atom": 29, "magnetic_order": "ferromagnetic", "kind_of_order_is_decided_in_this_method": false}, "notes_on_the_results": {"notes": ["Every transition is moved up by 1.09 eV, which makes the least direct gap 1.82 eV, as in HSE06. The band gap in HSE06 is 1.74 eV, and without phonons nothing is absorbed between the two.", "The transition across r²SCAN+rVV10's least direct gap, at a point near k = (0.27, 0, −0.07), is forbidden or nearly so: its Kane energy 2|p|²/m is under 0.01 eV. The first transition at that point whose mean Kane energy is 1 eV or more lies 1.98 eV higher.", "Some polarisation reaches 1 per μm at 1.82 eV, and at 2.17 eV all of them do, a spread of 0.35 eV. The first polarisation lies along b and the last at 36° from a, 90° apart.", "Up to 9 eV, the mean ε₂, smoothed by 0.1 eV, has peaks of 3.0 at 2.8 eV, 2.3 at 3.2 eV, 4.4 at 5.2 eV and 3.9 at 6.2 eV.", "Light of 589 nm lies above the direct gap, so the index there is the real part of a complex one, which we haven't tested and which can change fast with the wavelength. The mean index doesn't rise from 656 nm to 486, where it is 2.81 and 2.51, so it has no Abbe number.", "Sunlight (AM1.5G) offers 21.4 mA/cm² above the band gap of 1.74 eV, of which a film 500 nm thick on a mirror, with no reflection at its front, absorbs 18.8 by direct transitions. With only the radiative loss of a perfect absorber with that gap, a film's efficiency would be 24.9%. That is as uncertain as the absorption near the edge.", "The shift exceeds the gap that it corrects, so the strength of the absorption near the edge is uncertain. Where that absorption is strong, the index is uncertain too, even at long wavelengths. In a magnet one shift for all transitions is crude, and those within an ion's own shell, which colour many such crystals, are missing. With Pu, spin–orbit coupling could lower the edge by anything from almost nothing to about 1.2 eV, and no value from this spectrum is corrected for that. If p, d or f levels of Pu form a band edge, spin–orbit coupling mixes them, which can brighten a weak or forbidden transition, though not one that parity forbids, and can shrink the spread between polarisations. r²SCAN+rVV10 misplaces the f levels of Pu, so the transitions from or to them are unreliable.", "The remaining notes are on the crystal's structure and ground state.", "The crystal lies 29 meV per atom above another structure of this formula, one from OQMD in space group Cmcm.", "The ground state's moments on plutonium are the spins alone, without the orbital moments that spin–orbit coupling brings. The real moments on plutonium, and their order, may be quite different, or they may vanish.", "The magnetic order is undecided, since the lowest states are too close to rank with confidence."]}, "run_times": {"this_property": ["HSE06 single point with band energies, 2 runs (12 atoms, 30 k-points, bands at 10 k-points, spin-polarised): 9.8 to 12 min each on 16 vCPUs (Intel Xeon).", "PBEsol+U single point, 2 runs (12 atoms, 12 k-points, spin-polarised): 12 to 26 s each on 4 vCPUs (Intel Xeon).", "PBEsol+U search for the lowest filling of the orbitals (12 atoms, 12 k-points, spin-polarised, light settings): 84 s on 4 vCPUs (Intel Xeon).", "r²SCAN+rVV10 single point with independent-particle optics, 2 runs (12 atoms, 120 k-points, spin-polarised): 93 s (1 k-point for the optics, 43 empty bands) and 18 min (81 empty bands, k·p interpolation between the k-points) on 16 vCPUs (Intel Xeon).", "Together these used 11 vCPU-hours."]}}